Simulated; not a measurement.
{"formula": "Sr4IrSn", "space_group": "C2/c", "property": "Bader charges", "method": {"name": "r²SCAN, with Bader's analysis of the density", "program": "our DFT code", "known_error": "In our tests on over 100 crystals, our DFT code's and VASP's mean charges of an element differed by 0.01 e in the median, and by about 0.3 e at most, in perchlorates, where our DFT code's match a calculation with all the electrons."}, "notes": ["A Bader charge is not an oxidation state: in a salt it's usually smaller, and in an alloy it also counts how the atoms share the space.", "Our own script averages the atoms' charges, and gives any maximum of the density on a bond between two like atoms of a non-metal or metalloid to those atoms.", "Electrons between the atoms, as in an electride, count as an atom's unless the density has a maximum there.", "The values leave out spin–orbit coupling."], "caution": "The crystal's structure or ground state is in some doubt; see the notes after the results.", "values": {"mean_charges_e": {"Sr": 1.16, "Ir": -2.16, "Sn": -2.47}, "mean_basin_volumes_Å3": {"Sr": 25.9, "Ir": 41.4, "Sn": 68.0}}, "structure": {"cell": {"a": 9.788, "b": 14.618, "c": 6.744, "beta": 117.95}, "sites": [["Sr", "8f", 0.1144, 0.1672, 0.0745], ["Sr", "8f", 0.2153, 0.4374, 0.3104], ["Ir", "4e", 0, 0.0007, 0.25], ["Sn", "4e", 0, 0.6357, 0.25]], "relaxed_in": "r²SCAN", "starting_structure": "a calculated one from the Alexandria database"}, "ground_state": {"method": "r²SCAN", "program": "our DFT code", "energy_above_hull_meV_per_atom": 89, "magnetic_order": "ferromagnetic", "kind_of_order_is_decided_in_this_method": false}, "notes_on_the_results": {"notes": ["The remaining notes are on the crystal's structure and ground state.", "The magnetic order is undecided, since a rougher run with opposed spins, which are slight within the atomic spheres, ended near or below parallel spins and wasn't followed up. DFT often gives a metal weak moments that the real one lacks, so this one's may not be real."]}, "run_times": {"this_property": ["Our DFT code, r²SCAN single point with Bader charges (12 atoms, 240 k-points, spin-polarised): 92 s on 16 vCPUs (AMD EPYC)."]}}